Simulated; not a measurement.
{"series": "Ions by the loss of H from InHX2, in the gas", "what_changes": "the ligand X", "about": "These values are gathered from the members' own records, and the series may have further members that aren't given here. A pair of members is compared in the methods that have both. The methods disagree on it if two put it in opposite orders, each by more than any stated margin, and it's otherwise too close to tell if one is within that margin. Signs are counted likewise. A percentage is null where the mean size is within the margin. Agreement between methods doesn't show that they're right.", "quantities": [{"quantity": "the threshold at 0 K of dissociative attachment, with the electron on what is lost, in eV", "methods_and_checks": ["A threshold is the least energy that an electron has to bring for the parts at rest, with no barrier or resonance calculated, and a negative one means that the step gives out energy. Single points in PySCF, in a triple-zeta basis with diffuse functions (quadruple zeta for CCSD(T)), on ωB97X-D3(BJ) structures, with a shared spin–orbit shift and, unless the value is vertical, zero-point energy. A member may never have been made. Each ion has the lowest form that any start reached. Other isomers weren't searched for, and may lie lower. Thresholds of attachment aren't checked against measurements."], "members": [{"member": "e⁻ + InHMe2 → InMe2 + H⁻ (X = Me)", "ωB97M-V": 2.29, "PBE0-D3(BJ)": 2.3, "r²SCAN-D4": 2.21, "B2GP-PLYP-D3(BJ)": 2.4, "CCSD(T)": 2.3}, {"member": "e⁻ + InHEt2 → InEt2 + H⁻ (X = Et)", "ωB97M-V": 2.26, "PBE0-D3(BJ)": 2.26, "r²SCAN-D4": 2.16, "B2GP-PLYP-D3(BJ)": 2.37, "CCSD(T)": 2.27}, {"member": "e⁻ + InHF2 → InF2 + H⁻ (X = F)", "ωB97M-V": 2.18, "PBE0-D3(BJ)": 2.19, "r²SCAN-D4": 2.1, "B2GP-PLYP-D3(BJ)": 2.31, "CCSD(T)": 2.23}, {"member": "e⁻ + InHCl2 → InCl2 + H⁻ (X = Cl)", "ωB97M-V": 2.13, "PBE0-D3(BJ)": 2.13, "r²SCAN-D4": 2.05, "B2GP-PLYP-D3(BJ)": 2.23, "CCSD(T)": 2.16}, {"member": "e⁻ + InHBr2 → InBr2 + H⁻ (X = Br)", "ωB97M-V": 2.05, "PBE0-D3(BJ)": 2.05, "r²SCAN-D4": 1.98, "B2GP-PLYP-D3(BJ)": 2.14, "CCSD(T)": 2.08}, {"member": "e⁻ + InHI2 → InI2 + H⁻ (X = I)", "ωB97M-V": 1.96, "PBE0-D3(BJ)": 1.96, "r²SCAN-D4": 1.88, "B2GP-PLYP-D3(BJ)": 2.03, "CCSD(T)": 1.97}, {"member": "e⁻ + InH(NH2)2 → In(NH2)2 + H⁻ (X = NH2, amido)", "ωB97M-V": 2.32, "PBE0-D3(BJ)": 2.3, "r²SCAN-D4": 2.18, "B2GP-PLYP-D3(BJ)": 2.43, "CCSD(T)": 2.33}, {"member": "e⁻ + InH(NMe2)2 → In(NMe2)2 + H⁻ (X = NMe2, dimethylamido)", "ωB97M-V": 2.26, "PBE0-D3(BJ)": 2.21, "r²SCAN-D4": 2.03, "B2GP-PLYP-D3(BJ)": 2.35, "CCSD(T)": 2.25}, {"member": "e⁻ + InH(OH)2 → In(OH)2 + H⁻ (X = OH, hydroxo)", "ωB97M-V": 2.17, "PBE0-D3(BJ)": 2.16, "r²SCAN-D4": 2.06, "B2GP-PLYP-D3(BJ)": 2.29, "CCSD(T)": 2.21}, {"member": "e⁻ + InH(OMe)2 → In(OMe)2 + H⁻ (X = OMe, methoxo)", "ωB97M-V": 2.16, "PBE0-D3(BJ)": 2.12, "r²SCAN-D4": 2.0, "B2GP-PLYP-D3(BJ)": 2.26, "CCSD(T)": 2.2}], "agreement": {"margin": 0.05, "all methods": {"on_each_member's_sign": {"agree": 10, "disagree": 0}, "on_each_pair's_order": {"agree": 27, "disagree": 1, "too_close_to_tell": 17}}, "PBE0-D3(BJ) against ωB97M-V": {"on_each_member's_sign": {"agree": 10, "disagree": 0}, "on_each_pair's_order": {"agree": 32, "disagree": 0, "too_close_to_tell": 13}, "mean_difference": -0.01, "mean_absolute_difference_as_percent_of_the_mean_size": 0.6, "mean_absolute_difference_in_changes_between_members_as_percent_of_their_mean_size": 17.3}, "r²SCAN-D4 against ωB97M-V": {"on_each_member's_sign": {"agree": 10, "disagree": 0}, "on_each_pair's_order": {"agree": 28, "disagree": 1, "too_close_to_tell": 16}, "mean_difference": -0.113, "mean_absolute_difference_as_percent_of_the_mean_size": 5.2, "mean_absolute_difference_in_changes_between_members_as_percent_of_their_mean_size": 41.0}, "B2GP-PLYP-D3(BJ) against ωB97M-V": {"on_each_member's_sign": {"agree": 10, "disagree": 0}, "on_each_pair's_order": {"agree": 34, "disagree": 0, "too_close_to_tell": 11}, "mean_difference": 0.103, "mean_absolute_difference_as_percent_of_the_mean_size": 4.7, "mean_absolute_difference_in_changes_between_members_as_percent_of_their_mean_size": 15.1}, "CCSD(T) against ωB97M-V": {"on_each_member's_sign": {"agree": 10, "disagree": 0}, "on_each_pair's_order": {"agree": 31, "disagree": 0, "too_close_to_tell": 14}, "mean_difference": 0.022, "mean_absolute_difference_as_percent_of_the_mean_size": 1.1, "mean_absolute_difference_in_changes_between_members_as_percent_of_their_mean_size": 16.7}}}, {"quantity": "the threshold at 0 K of dissociative ionisation, in eV", "methods_and_checks": ["A threshold is the least energy that an electron has to bring for the parts at rest, with no barrier or resonance calculated, and a negative one means that the step gives out energy. Single points in PySCF, in a triple-zeta basis with diffuse functions (quadruple zeta for CCSD(T)), on ωB97X-D3(BJ) structures, with a shared spin–orbit shift and, unless the value is vertical, zero-point energy. A member may never have been made. Each ion has the lowest form that any start reached. Other isomers weren't searched for, and may lie lower. The check that follows covers only the members that are marked as within it. On 16 measured thresholds of dissociative ionisation (of halomethanes, three hydrides and three carbonyls), ωB97M-V is off by a mean of 0.25 eV (2.1%), which passes the limit of 3% that was set beforehand, as do its trends."], "members": [{"member": "e⁻ + InHMe2 → InMe2⁺ + H + 2 e⁻ (X = Me)", "ωB97M-V": 8.87, "PBE0-D3(BJ)": 8.69, "r²SCAN-D4": 8.78, "B2GP-PLYP-D3(BJ)": 8.7, "CCSD(T)": 8.87}, {"member": "e⁻ + InHEt2 → InEt2⁺ + H + 2 e⁻ (X = Et)", "ωB97M-V": 8.7, "PBE0-D3(BJ)": 8.49, "r²SCAN-D4": 8.57, "B2GP-PLYP-D3(BJ)": 8.5, "CCSD(T)": 8.69}, {"member": "e⁻ + InHF2 → InF2⁺ + H + 2 e⁻ (X = F)", "ωB97M-V": 11.93, "PBE0-D3(BJ)": 11.81, "r²SCAN-D4": 11.88, "B2GP-PLYP-D3(BJ)": 11.87, "CCSD(T)": 11.95}, {"member": "e⁻ + InHCl2 → InCl2⁺ + H + 2 e⁻ (X = Cl)", "ωB97M-V": 10.98, "PBE0-D3(BJ)": 10.85, "r²SCAN-D4": 10.97, "B2GP-PLYP-D3(BJ)": 10.87, "CCSD(T)": 11.0}, {"member": "e⁻ + InHBr2 → InBr2⁺ + H + 2 e⁻ (X = Br)", "ωB97M-V": 10.61, "PBE0-D3(BJ)": 10.47, "r²SCAN-D4": 10.58, "B2GP-PLYP-D3(BJ)": 10.45, "CCSD(T)": 10.61}, {"member": "e⁻ + InHI2 → InI2⁺ + H + 2 e⁻ (X = I)", "ωB97M-V": 10.12, "PBE0-D3(BJ)": 9.95, "r²SCAN-D4": 10.05, "B2GP-PLYP-D3(BJ)": 9.87, "CCSD(T)": 10.06}, {"member": "e⁻ + InH(NH2)2 → In(NH2)2⁺ + H + 2 e⁻ (X = NH2, amido)", "ωB97M-V": 9.71, "PBE0-D3(BJ)": 9.54, "r²SCAN-D4": 9.64, "B2GP-PLYP-D3(BJ)": 9.59, "CCSD(T)": 9.74}, {"member": "e⁻ + InH(NMe2)2 → In(NMe2)2⁺ + H + 2 e⁻ (X = NMe2, dimethylamido)", "note": "The methods disagree on the spin of In(NMe2)2⁺: the triplet is lower in r²SCAN-D4, by up to 0.07 eV. The relaxed In(NMe2)2⁺ is taken as the singlet in every method.", "ωB97M-V": 9.39, "PBE0-D3(BJ)": 9.2, "r²SCAN-D4": 9.26, "B2GP-PLYP-D3(BJ)": 9.18, "CCSD(T)": 9.35}, {"member": "e⁻ + InH(OH)2 → In(OH)2⁺ + H + 2 e⁻ (X = OH, hydroxo)", "ωB97M-V": 10.62, "PBE0-D3(BJ)": 10.46, "r²SCAN-D4": 10.55, "B2GP-PLYP-D3(BJ)": 10.51, "CCSD(T)": 10.64}, {"member": "e⁻ + InH(OMe)2 → In(OMe)2⁺ + H + 2 e⁻ (X = OMe, methoxo)", "ωB97M-V": 10.35, "PBE0-D3(BJ)": 10.15, "r²SCAN-D4": 10.19, "B2GP-PLYP-D3(BJ)": 10.15, "CCSD(T)": 10.32}], "agreement": {"margin": 0.05, "all methods": {"on_each_member's_sign": {"agree": 10, "disagree": 0}, "on_each_pair's_order": {"agree": 44, "disagree": 0, "too_close_to_tell": 1}}, "PBE0-D3(BJ) against ωB97M-V": {"on_each_member's_sign": {"agree": 10, "disagree": 0}, "on_each_pair's_order": {"agree": 44, "disagree": 0, "too_close_to_tell": 1}, "mean_difference": -0.167, "mean_absolute_difference_as_percent_of_the_mean_size": 1.6, "mean_absolute_difference_in_changes_between_members_as_percent_of_their_mean_size": 3.0}, "r²SCAN-D4 against ωB97M-V": {"on_each_member's_sign": {"agree": 10, "disagree": 0}, "on_each_pair's_order": {"agree": 44, "disagree": 0, "too_close_to_tell": 1}, "mean_difference": -0.081, "mean_absolute_difference_as_percent_of_the_mean_size": 0.8, "mean_absolute_difference_in_changes_between_members_as_percent_of_their_mean_size": 4.7}, "B2GP-PLYP-D3(BJ) against ωB97M-V": {"on_each_member's_sign": {"agree": 10, "disagree": 0}, "on_each_pair's_order": {"agree": 44, "disagree": 0, "too_close_to_tell": 1}, "mean_difference": -0.159, "mean_absolute_difference_as_percent_of_the_mean_size": 1.6, "mean_absolute_difference_in_changes_between_members_as_percent_of_their_mean_size": 5.9}, "CCSD(T) against ωB97M-V": {"on_each_member's_sign": {"agree": 10, "disagree": 0}, "on_each_pair's_order": {"agree": 44, "disagree": 0, "too_close_to_tell": 1}, "mean_difference": -0.005, "mean_absolute_difference_as_percent_of_the_mean_size": 0.2, "mean_absolute_difference_in_changes_between_members_as_percent_of_their_mean_size": 3.0}}}, {"quantity": "the threshold at 0 K of dissociative attachment, with the electron on what remains, in eV", "methods_and_checks": ["A threshold is the least energy that an electron has to bring for the parts at rest, with no barrier or resonance calculated, and a negative one means that the step gives out energy. Single points in PySCF, in a triple-zeta basis with diffuse functions (quadruple zeta for CCSD(T)), on ωB97X-D3(BJ) structures, with a shared spin–orbit shift and, unless the value is vertical, zero-point energy. A member may never have been made. Each ion has the lowest form that any start reached. Other isomers weren't searched for, and may lie lower. Thresholds of attachment aren't checked against measurements."], "members": [{"member": "e⁻ + InHMe2 → InMe2⁻ + H (X = Me)", "ωB97M-V": 1.82, "PBE0-D3(BJ)": 1.73, "r²SCAN-D4": 1.72, "B2GP-PLYP-D3(BJ)": 1.68, "CCSD(T)": 1.7}, {"member": "e⁻ + InHEt2 → InEt2⁻ + H (X = Et)", "ωB97M-V": 1.75, "PBE0-D3(BJ)": 1.66, "r²SCAN-D4": 1.65, "B2GP-PLYP-D3(BJ)": 1.62, "CCSD(T)": 1.64}, {"member": "e⁻ + InHF2 → InF2⁻ + H (X = F)", "ωB97M-V": -0.23, "PBE0-D3(BJ)": -0.29, "r²SCAN-D4": -0.25, "B2GP-PLYP-D3(BJ)": -0.39, "CCSD(T)": -0.27}, {"member": "e⁻ + InHCl2 → InCl2⁻ + H (X = Cl)", "ωB97M-V": -0.42, "PBE0-D3(BJ)": -0.5, "r²SCAN-D4": -0.47, "B2GP-PLYP-D3(BJ)": -0.6, "CCSD(T)": -0.48}, {"member": "e⁻ + InHBr2 → InBr2⁻ + H (X = Br)", "ωB97M-V": -0.49, "PBE0-D3(BJ)": -0.57, "r²SCAN-D4": -0.54, "B2GP-PLYP-D3(BJ)": -0.68, "CCSD(T)": -0.57}, {"member": "e⁻ + InHI2 → InI2⁻ + H (X = I)", "ωB97M-V": -0.56, "PBE0-D3(BJ)": -0.65, "r²SCAN-D4": -0.61, "B2GP-PLYP-D3(BJ)": -0.73, "CCSD(T)": -0.62}, {"member": "e⁻ + InH(NH2)2 → In(NH2)2⁻ + H (X = NH2, amido)", "ωB97M-V": 1.27, "PBE0-D3(BJ)": 1.19, "r²SCAN-D4": 1.16, "B2GP-PLYP-D3(BJ)": 1.12, "CCSD(T)": 1.17}, {"member": "e⁻ + InH(NMe2)2 → In(NMe2)2⁻ + H (X = NMe2, dimethylamido)", "ωB97M-V": 0.97, "PBE0-D3(BJ)": 0.88, "r²SCAN-D4": 0.82, "B2GP-PLYP-D3(BJ)": 0.86, "CCSD(T)": 0.92}, {"member": "e⁻ + InH(OH)2 → In(OH)2⁻ + H (X = OH, hydroxo)", "ωB97M-V": 0.53, "PBE0-D3(BJ)": 0.47, "r²SCAN-D4": 0.47, "B2GP-PLYP-D3(BJ)": 0.38, "CCSD(T)": 0.47}, {"member": "e⁻ + InH(OMe)2 → In(OMe)2⁻ + H (X = OMe, methoxo)", "ωB97M-V": 0.34, "PBE0-D3(BJ)": 0.25, "r²SCAN-D4": 0.26, "B2GP-PLYP-D3(BJ)": 0.21, "CCSD(T)": 0.29}], "agreement": {"margin": 0.05, "all methods": {"on_each_member's_sign": {"agree": 10, "disagree": 0}, "on_each_pair's_order": {"agree": 44, "disagree": 0, "too_close_to_tell": 1}}, "PBE0-D3(BJ) against ωB97M-V": {"on_each_member's_sign": {"agree": 10, "disagree": 0}, "on_each_pair's_order": {"agree": 45, "disagree": 0}, "mean_difference": -0.081, "mean_absolute_difference_as_percent_of_the_mean_size": 9.7, "mean_absolute_difference_in_changes_between_members_as_percent_of_their_mean_size": 1.2}, "r²SCAN-D4 against ωB97M-V": {"on_each_member's_sign": {"agree": 10, "disagree": 0}, "on_each_pair's_order": {"agree": 45, "disagree": 0}, "mean_difference": -0.077, "mean_absolute_difference_as_percent_of_the_mean_size": 9.2, "mean_absolute_difference_in_changes_between_members_as_percent_of_their_mean_size": 4.1}, "B2GP-PLYP-D3(BJ) against ωB97M-V": {"on_each_member's_sign": {"agree": 10, "disagree": 0}, "on_each_pair's_order": {"agree": 44, "disagree": 0, "too_close_to_tell": 1}, "mean_difference": -0.151, "mean_absolute_difference_as_percent_of_the_mean_size": 18.0, "mean_absolute_difference_in_changes_between_members_as_percent_of_their_mean_size": 2.7}, "CCSD(T) against ωB97M-V": {"on_each_member's_sign": {"agree": 10, "disagree": 0}, "on_each_pair's_order": {"agree": 44, "disagree": 0, "too_close_to_tell": 1}, "mean_difference": -0.073, "mean_absolute_difference_as_percent_of_the_mean_size": 8.7, "mean_absolute_difference_in_changes_between_members_as_percent_of_their_mean_size": 2.9}}}]}